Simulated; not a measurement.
{"formula": "Ag3Fe(CN)6", "space_group": "P-31m", "property": "refractive index and optical absorption", "method": {"name": "r²SCAN by independent particles, moved to HSE06's gap, without excitons, local fields, phonons or spin–orbit coupling", "program": "dft", "known_error": "We have no test on magnets, and in our tests on 54 other crystals with direct gaps over 1.2 eV, it missed the refractive index measured below the gap by 3% on average."}, "notes": ["HSE06 can open a false gap in a magnetic chalcogenide, pnictide or intermetallic compound of V, Cr, Fe, Co or Ni that is really a metal, or make a real gap far too wide: in one of our tests three times the measured one.", "The onsets share the error of HSE06's gap. In our tests on 44 magnetic insulators of 3d metals, HSE06 missed the measured gap, mostly an edge of absorption, by 0.7 eV on average, and was usually too wide.", "The remaining notes are on the crystal's structure and ground state.", "r²SCAN can choose the wrong magnetic order, or give one to a crystal that really has none."], "caution": "Some of these results are doubtful; see the notes after them.", "values": {"refractive_index_at_long_wavelengths": 1.82, "electronic_permittivity": 3.32, "refractive_index_at_589_nm": 1.9, "refractive_index_at_589_nm_by_polarisation": {"across c": 1.83, "along c": 2.02}, "birefringence_at_long_wavelengths": 0.15, "birefringence_at_589_nm": 0.186, "abbe_number": null, "onset_of_direct_absorption_at_1_per_μm_eV": 2.48, "onset_above_band_gap_eV": 0.05, "onset_of_direct_absorption_at_10_per_μm_eV": 3.89, "direct_absorption_at_589_nm_per_μm": 0, "efficiency_of_an_ideal_solar_cell_0.5_μm_thick_by_direct_absorption_percent": 11.6}, "structure": {"cell": {"a": 6.642, "c": 7.526}, "sites": [["Ag", "3f", 0.5, 0, 0], ["Fe", "1b", 0, 0, 0.5], ["C", "6k", 0.2245, 0, 0.3431], ["N", "6k", 0.3471, 0, 0.2334]], "relaxed_in": "r²SCAN", "starting_structure": "a calculated one from the Materials Project"}, "ground_state": {"method": "r²SCAN", "program": "dft", "energy_above_hull_meV_per_atom": 436, "magnetic_order": "ferromagnetic", "kind_of_order_is_decided_in_this_method": false}, "notes_on_the_results": {"notes": ["Every transition is moved up by 1.75 eV, which makes the least direct gap 2.43 eV, as in HSE06. That is also its band gap.", "The transition across r²SCAN's least direct gap, at A, is weak: its Kane energy 2|p|²/m is 0.05 eV, as a mean over polarisations (0.02 across c and 0.10 along c). That is summed over the 2 transitions within about 0.03 eV of the lowest. The first transition at that point whose mean Kane energy is 1 eV or more lies 1.53 eV higher.", "Some polarisation reaches 1 per μm at 2.45 eV, and at 2.55 eV all of them do, a spread of 0.10 eV. By axis, it is first reached at 2.54 eV across c and 2.45 eV along c.", "Up to 9 eV, the mean ε₂, smoothed, has peaks of 0.56 at 2.7 eV, 2.2 at 4.0 eV and 4.4 at 8.7 eV.", "The mean index rises by 0.1535 from 656 to 486 nm, for an Abbe number of 5.9, which doesn't count, since the crystal absorbs at or near those wavelengths.", "Sunlight (AM1.5G) offers 7.1 mA/cm² above the band gap of 2.43 eV, of which a film 500 nm thick on a mirror, with no reflection at its front, absorbs 5.9. With only the radiative loss of a perfect absorber with that gap, a film's efficiency would be 11.6%. That is as uncertain as the absorption near the edge.", "The shift exceeds the gap that it corrects, so the strength of the absorption near the edge is uncertain. Where that absorption is strong, the index is uncertain too, even at long wavelengths. In a magnet one shift for all transitions is crude, and those within an ion's own shell, which colour many such crystals, are missing. Its magnetic order, with its orbitals, has less symmetry than the given structure, and so adds to any difference between polarisations. Domains, or warmth, would average that part out.", "The order of its spins splits polarisations that the given structure makes alike, so the spread of the onsets is unsure, and the birefringence may owe something to that order.", "The remaining notes are on the crystal's structure and ground state.", "The magnetic order is undecided, since the lowest states are too close to rank with confidence.", "The gap depends on the order: in r²SCAN and on the same k-points, another state, with opposed spins and no net moment, has a gap that is 0.08 eV wider.", "A distortion to a lower symmetry strains the crystal by up to 1.4% and shifts atoms by up to 0.03 Å, which is averaged out in the structure that is given.", "Without a U, the gap in r²SCAN of a compound with moments on an open d shell can be several times too narrow."]}, "run_times": {"this_property": ["HSE06 single point with band energies (16 atoms, 24 k-points, bands at 2 k-points, spin-polarised): 51 s on 16 vCPUs (AMD EPYC).", "r²SCAN single point with independent-particle optics, 2 runs (16 atoms, 144 k-points, spin-polarised): 42 s (1 k-point for the optics, 28 empty bands) and 11 min (63 empty bands) on 16 vCPUs (AMD EPYC).", "Together these used 3.3 vCPU-hours."]}}